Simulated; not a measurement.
{"molecule": "Al(OAc)", "what": "How (acetato)aluminium ionises, takes up an electron and breaks into ions, in the gas", "formula": "C2H3AlO2", "ligands": {"OAc": "acetato"}, "about": "Each species is calculated as one molecule in vacuum, in its lowest form found. Molecules are chosen to fill series, and some have never been made.", "series": ["The ions of M(OAc), in the gas", "The ions of AlX, in the gas", "The ions of AlMeₙ(OAc), in the gas", "The ions of Al(OAc)ₙ, in the gas", "Ions by the loss of OAc from M(OAc), in the gas", "Ions by the loss of X from AlX, in the gas", "Ions by the loss of OAc from AlMeₙ(OAc), in the gas", "Ions by the loss of OAc from Al(OAc)ₙ, in the gas"], "method": {"program": "PySCF 2.15.1, with density fitting. Our own code converges most of its orbitals, by direct minimisation, moves the atoms, and does some of its sums in a faster order.", "structures": "Relaxed in ωB97X-D3(BJ) and def2-TZVP (def2-SVP on C and H past 12 atoms), with core potentials beyond Kr, and with diffuse s and p functions for an anion. Differences of its forces gave the harmonic vibrations. Hirshfeld's charges and spins rest on spherical, spin-restricted Hartree–Fock atoms in their ground configurations, with fractional fillings.", "search": "A neutral's shapes, conformers and spins were searched with the learned potential OrbMol-v2, and then with DFT. Each ion was relaxed in its likely spins, first in def2-SVP, from the neutral's structure, from forms that the potential proposed and, with up to 8 atoms, from stretched and bent ones. It's the lowest form that any start reached, even if its bonds changed. Other isomers weren't searched for, and may lie lower.", "energies": "Differences of single points on those structures, with all electrons and scalar relativity (X2C), in x2c-TZVPPall with diffuse s, p and d functions (on H, x2c-TZVPall with a diffuse s). Each electronic state is the lowest found in ωB97X-D3(BJ), and the other methods start from it. Open shells are unrestricted, and so is a singlet where that was found to lower it. The main method is ωB97M-V, whose VV10 term is added after convergence, and B2GP-PLYP is a double hybrid. Each species has the spin that is lowest in ωB97M-V, unless all three other functionals put another lower. PBE0, and r²SCAN more so, tend to spread a hole or an extra electron too widely, which makes such ions too stable. An anion counts only if it holds its electron, in ωB97M-V and at its own structure, since the energy of one that doesn't depends on the basis.", "CCSD(T)": "On BHandHLYP's determinant of the same state, in x2c-QZVPPall with diffuse s to f functions (on H, x2c-TZVPPall with diffuse s and p). The empty orbitals are cut to the natural ones with fillings over about 10⁻⁴, and MP2 adds the rest. The valence is correlated, with the outer core of groups 1 to 12 and the filled d shell of groups 13 and 14. It isn't extrapolated to a complete basis.", "shared_terms": "Every method's value includes the same spin–orbit shift, from two-component X2C with Boettger's screening, in a split-valence basis, with 30% exact and 70% non-collinear Slater exchange, whose spin part is scaled where a transition metal's spin would otherwise change. In tests that scaling itself lowered a state by up to 0.14 eV (2% of an ionisation energy), and which states had it isn't recorded. The shift can also miss much of a degenerate level's lowering, which matters most in small radicals of heavy metals. Adiabatic values and thresholds are for 0 K, with the same unscaled zero-point energies. Vertical ones have none. An affinity is positive where the anion lies below the neutral.", "neutrals_whose_search_was_refined_in_PBE0-D3(BJ)_in_dft": ["OAc"]}, "checks_against_measurements": ["On 58 measured vertical ionisation energies of main-group molecules (all closed-shell, and mostly halides, hydrides and organics), ωB97M-V is off by a mean of 0.14 eV (1.3%), which passes the limit of 3% that was set beforehand, as do its trends. It had no case like this one, so this counts as unchecked.", "On 34 measured adiabatic ionisation energies of main-group molecules (mostly small hydrides, halides and alkyls, and none of Ga, In, Sn or Zn), ωB97M-V is off by a mean of 0.16 eV (1.6%), which passes the limit of 3% that was set beforehand, as do its trends. It had no case like this one, so this counts as unchecked.", "On 16 measured thresholds of dissociative ionisation (of halomethanes, three hydrides and three carbonyls), ωB97M-V is off by a mean of 0.25 eV (2.1%), which passes the limit of 3% that was set beforehand, as do its trends. It had no case like this one, so this counts as unchecked.", "Vertical affinities and the other thresholds have no check of their own."], "check_of_the_search": "120 of these molecules, of up to 25 atoms, were drawn at random and calculated again from other starts, with twice the search. Of 63 main-group ones, 59 kept their ionisation energies and adiabatic affinity within 0.05 eV (about 0.5% of an ionisation energy), and in 1 a value changed by over 0.2 eV or only one search found the ion. Of 57 with a transition metal, 54 kept their ionisation energies and adiabatic affinity within 0.05 eV (about 0.5% of an ionisation energy), and in none a value changed by over 0.2 eV or only one search found the ion.", "check_in_a_second_code": "Psi4 1.11 repeated ωB97M-V's single points for 56 small molecules drawn at random, from its own first guess and with no search for the electronic state. Of 99 adiabatic ionisation energies and affinities, 88 agree within 0.02 eV (about 0.2% of an ionisation energy, or 1% of an affinity), and 9 differ by over 0.1 eV. In 8 of those Psi4's total energies are the higher, as they would be if it stopped in a higher state. The median difference is 0.3 meV. ", "ionisation": {"vertical_ionisation_energy": {"eV": {"ωB97M-V": 8.29, "PBE0-D3(BJ)": 8.13, "r²SCAN-D4": 7.97, "B2GP-PLYP-D3(BJ)": 8.15, "CCSD(T)": 8.3}, "agreement": "They agree on its sign, and span 0.33 eV (4% of ωB97M-V's).", "of_which_eV": {"spin–orbit": 0.0}}, "adiabatic_ionisation_energy": {"eV": {"ωB97M-V": 7.99, "PBE0-D3(BJ)": 7.79, "r²SCAN-D4": 7.63, "B2GP-PLYP-D3(BJ)": 7.82, "CCSD(T)": 7.95}, "agreement": "They agree on its sign, and span 0.36 eV (5% of ωB97M-V's).", "of_which_eV": {"zero-point": 0.02, "spin–orbit": 0.0}}, "the_ion's_relaxation_from_the_neutral's_structure_in_ωB97M-V_eV": -0.33, "the_orbital_that_is_emptied_in_ωB97M-V": {"percent_on": {"Al 3s": 62, "O 2p": 16, "Al 3p": 15}, "rms_radius_Å": 1.8, "without_that_electron_it_is_a": "doublet"}}, "attachment": {"notes": ["At the neutral's structure, Al(OAc)⁻ isn't bound in these calculations, so no vertical affinity is given.", "The lowest form found of Al(OAc)⁻ doesn't hold its electron in ωB97M-V."]}, "breaking": {"a_threshold_is": "The least energy that an electron has to bring, for two parts at rest in their lowest forms. An ion can appear later than that, since no barrier or rate of breaking is calculated, and attachment happens only at the molecule's resonances, which aren't calculated either. A negative threshold means that the step gives out energy. To break a bond into neutrals or an ion pair, an electron usually has to excite the molecule first, which can take several eV more than the energy given. Only the breaks that are listed were calculated, and another, such as one within a ligand or the loss of H2 or HX, may need less.", "breaks": [{"parts": [{"species": "Al", "name": "aluminium atom", "spins": {"Al": "doublet", "Al⁺": "singlet", "Al⁻": "triplet"}, "in_ωB97M-V_eV": {"adiabatic ionisation energy": 5.66, "adiabatic electron affinity": 0.32}}, {"species": "OAc", "name": "the neutral radical of the acetato ligand", "spins": {"OAc": "doublet", "OAc⁺": "singlet", "OAc⁻": "singlet"}, "in_ωB97M-V_eV": {"adiabatic ionisation energy, to OAc⁺ (rearranged)": 7.61, "adiabatic electron affinity": 3.23}, "notes": ["OAc⁺ has 1 stretched or broken C–C bond (2.47 Å) and 1 new C–O contact at a bonding distance (1.56 Å).", "In the search's def2-SVP, the lowest form with the neutral's bonds is a triplet 3.3 eV higher, which may not be a minimum."]}], "thresholds": [{"bond dissociation energy at 0 K": "Al(OAc) → Al + OAc", "eV": {"ωB97M-V": 5.51, "PBE0-D3(BJ)": 5.12, "r²SCAN-D4": 4.98, "B2GP-PLYP-D3(BJ)": 5.31, "CCSD(T)": 5.43}, "agreement": "They agree on its sign, and span 0.53 eV (10% of ωB97M-V's).", "of_which_eV": {"zero-point": -0.1, "spin–orbit": -0.01}}, {"dissociative ionisation": "e⁻ + Al(OAc) → Al⁺ + OAc + 2 e⁻", "eV": {"ωB97M-V": 11.17, "PBE0-D3(BJ)": 11.2, "r²SCAN-D4": 11.14, "B2GP-PLYP-D3(BJ)": 11.19, "CCSD(T)": 11.4}, "agreement": "They agree on its sign, and span 0.26 eV (2% of ωB97M-V's).", "of_which_eV": {"zero-point": -0.1, "spin–orbit": 0.0}, "dissociation_energy_of_Al(OAc)⁺_into_these_in_ωB97M-V_eV": 3.18}, {"dissociative ionisation": "e⁻ + Al(OAc) → Al + OAc⁺ (rearranged) + 2 e⁻", "eV": {"ωB97M-V": 13.12, "PBE0-D3(BJ)": 12.99, "r²SCAN-D4": 13.0, "B2GP-PLYP-D3(BJ)": 12.93, "CCSD(T)": 13.08}, "agreement": "They agree on its sign, and span 0.19 eV (1% of ωB97M-V's).", "of_which_eV": {"zero-point": -0.01, "spin–orbit": -0.01}, "dissociation_energy_of_Al(OAc)⁺_into_these_in_ωB97M-V_eV": 5.13}, {"dissociative attachment": "e⁻ + Al(OAc) → Al⁻ + OAc", "eV": {"ωB97M-V": 5.19, "PBE0-D3(BJ)": 4.61, "r²SCAN-D4": 4.39, "B2GP-PLYP-D3(BJ)": 5.0, "CCSD(T)": 5.0}, "agreement": "They agree on its sign, and span 0.80 eV (15% of ωB97M-V's).", "of_which_eV": {"zero-point": -0.1, "spin–orbit": 0.0}}, {"dissociative attachment": "e⁻ + Al(OAc) → Al + OAc⁻", "eV": {"ωB97M-V": 2.28, "PBE0-D3(BJ)": 2.1, "r²SCAN-D4": 2.11, "B2GP-PLYP-D3(BJ)": 2.15, "CCSD(T)": 2.18}, "agreement": "They agree on its sign, and span 0.18 eV (8% of ωB97M-V's).", "of_which_eV": {"zero-point": -0.07, "spin–orbit": -0.01}}, {"ion pair": "e⁻ + Al(OAc) → Al⁺ + OAc⁻ + e⁻", "eV": {"ωB97M-V": 7.94, "PBE0-D3(BJ)": 8.19, "r²SCAN-D4": 8.27, "B2GP-PLYP-D3(BJ)": 8.03, "CCSD(T)": 8.15}, "agreement": "They agree on its sign, and span 0.33 eV (4% of ωB97M-V's).", "of_which_eV": {"zero-point": -0.07, "spin–orbit": 0.0}}]}], "notes": ["In ωB97M-V the lowest dissociative ionisation here is e⁻ + Al(OAc) → Al⁺ + OAc + 2 e⁻, at 11.17 eV. It's the lowest in the other methods too.", "In ωB97M-V the lowest dissociative attachment here is e⁻ + Al(OAc) → Al + OAc⁻, at 2.28 eV. It's the lowest in the other methods too."]}, "structures": [{"species": "Al(OAc)", "spin": "singlet", "spins_relaxed": ["singlet", "triplet"], "starts_relaxed": {"by the learned potential": 30, "by DFT": 6}, "in_ωB97X-D3(BJ)": {"parts": [{"part": "Al", "count": 1, "Hirshfeld_charge_e": 0.24}, {"part": "OAc", "count": 1, "distances_Å": {"Al–O": [2.001, 2.006]}, "Hirshfeld_charge_e": -0.24}], "angles_degrees": {"O–Al–O": [66]}, "zero_point_energy_eV": 1.392, "harmonic_wavenumbers_cm⁻¹": "42 102 188 380 448 616 708 979 1031 1081 1391 1457 1478 1542 1568 3086 3163 3199", "atoms_Å": "Al 0.000 0.000 0.000; O -0.745 1.043 1.543; C -0.242 2.096 1.036; C -0.423 3.437 1.673; O 0.403 1.960 -0.052; H -0.624 3.327 2.737; H -1.282 3.920 1.199; H 0.456 4.056 1.495"}}, {"species": "Al(OAc)⁺", "spin": "doublet", "⟨S²⟩_in_ωB97M-V": 0.75, "starts_relaxed": {"by the learned potential": 14, "by DFT": 3}, "in_ωB97X-D3(BJ)": {"parts": [{"part": "Al", "count": 1, "Hirshfeld_charge_e": 0.92, "Hirshfeld_spin": 0.86}, {"part": "OAc", "count": 1, "distances_Å": {"Al–O": [1.83, 1.831]}, "Hirshfeld_charge_e": 0.08, "Hirshfeld_spin": 0.14}], "angles_degrees": {"O–Al–O": [72]}, "zero_point_energy_eV": 1.417, "harmonic_wavenumbers_cm⁻¹": "32 169 344 538 553 619 787 996 1026 1072 1393 1404 1459 1482 1534 3074 3159 3212", "atoms_Å": "Al 0.000 0.000 0.000; O -0.705 0.862 1.453; C -0.200 1.951 0.971; C -0.358 3.271 1.606; O 0.438 1.771 -0.140; H -0.569 3.157 2.667; H -1.214 3.758 1.124; H 0.526 3.880 1.420"}}], "run_times": ["search over shapes, conformers and spins, with the learned potential OrbMol-v2 (8 atoms): 21 s on 4 vCPUs (AMD EPYC).", "ωB97X-D3(BJ) relaxations of a neutral species, with its vibrations, and its single points in four functionals and with spin–orbit coupling, and its ions at that structure, its Hartree–Fock orbitals and its dipole in small fields, in PySCF, 3 runs (1 to 8 atoms): 32 to 391 s each on 4 vCPUs (AMD EPYC).", "CCSD(T) in a quadruple-zeta basis, in PySCF, 5 runs (7 to 8 atoms): 28 to 250 s each on 8 vCPUs (AMD EPYC, Intel Xeon).", "search over the ions' shapes, conformers and spins, with the learned potential OrbMol-v2, 2 runs (7 to 8 atoms): 22 to 53 s each on 4 vCPUs (AMD EPYC).", "ωB97X-D3(BJ) relaxations of a cation, with its vibrations, and its single points in four functionals and with spin–orbit coupling, in PySCF, 3 runs (1 to 8 atoms): 9 to 444 s each on 4 vCPUs (AMD EPYC, Intel Xeon).", "ωB97X-D3(BJ) relaxations of an anion, in PySCF (8 atoms): 537 s on 4 vCPUs (Intel Xeon).", "CCSD(T) in a quadruple-zeta basis, in PySCF, 3 runs (1 atoms): 8 to 24 s each on 4 vCPUs (AMD EPYC).", "ωB97X-D3(BJ) relaxations of an anion, with its vibrations, and its single points in four functionals and with spin–orbit coupling, in PySCF, 2 runs (1 to 7 atoms): 21 to 265 s each on 4 vCPUs (AMD EPYC)."]}